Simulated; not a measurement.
{"formula": "Pa3Ni4Si4", "space_group": "Immm", "property": "orbital make-up of the electronic states", "method": {"name": "r²SCAN, with Löwdin's projections of the states", "program": "our DFT code", "known_error": "In our tests on 61 crystals, our DFT code and VASP agreed within 0.05 eV on a centre and 1 point on a share nine times in ten, but another choice of orbitals often changes a share by 10 to 60% of itself, and typically moves a centre by 0.1 eV, or by 0.3 for an early metal's d and 0.7 for a metal's p."}, "notes": ["Our DFT code projects the states on free atoms' orbitals, made orthogonal by Löwdin's method, and our own script averages over energy, so counts and shares are approximate.", "A shell's centre is the mean energy of the middle 80% of its filled states, over all its element's atoms, and its marks are the means around their 10% and 90% points. Its count includes its share of the bonds, so a formally empty shell has one too.", "Energies are from the Fermi level, and states are counted down to −12 eV, or −17 for Pa 6d and Si 3p. A shell may have gaps between its marks, so its centre is a mean and needn't be a level. Weight in a distant band can pull a mark far out, and the centre too.", "In reality the 5f states of Pa are much changed by spin–orbit coupling and by correlation, which are left out, so their figures are only a rough guide.", "Densities of states are of both spins, and are converged to about 5%, except beside narrow peaks and in dips. Those at the Fermi level are averaged over about 0.1 eV, so beside a steep edge they take in its tail.", "The rest of the states lies in shells that aren't named, such as most elements' outer s, or in no orbital, as between the atoms. Most metals' empty p shells aren't projected on, so their neighbours' counts and shares take in part of that weight.", "The d shell of Pa is wide enough to take in part of the neighbours' states, so its weight in the filled states and at the Fermi level can be too high.", "The remaining notes are on the crystal's structure and ground state.", "Few compounds of Pa have been made, so a missing competing phase is likelier than usual.", "DFT can miss strong correlation in the 5f bands of protactinium, so the real states at the Fermi level may be quite different."], "values": {"filled_shells": {"Pa 6d": {"electrons_per_atom": 3.4, "centre_eV": -3.02, "lower_mark_eV": -7.9, "upper_mark_eV": -0.6}, "Pa 5f": {"electrons_per_atom": 1.5, "centre_eV": -1.43, "lower_mark_eV": -4.0, "upper_mark_eV": -0.2}, "Ni 3d": {"electrons_per_atom": 8.8, "centre_eV": -2.58, "lower_mark_eV": -4.0, "upper_mark_eV": -1.2}, "Si 3p": {"electrons_per_atom": 2.8, "centre_eV": -3.41, "lower_mark_eV": -5.8, "upper_mark_eV": -1.0}}, "states_at_the_fermi_level_per_eV_per_atom": 0.76, "mean_states_per_eV_per_atom_in_ranges_from_the_fermi_level": {"−1.5 to 0 eV": 0.8, "−0.3 to 0 eV": 0.66, "0 to 0.3 eV": 0.88, "0 to 1.5 eV": 2.43}, "shares_at_the_fermi_level_percent": {"Pa 5f": 49, "Ni 3d": 18, "Pa 6d": 17, "Si 3p": 10, "the rest": 6}, "states_at_the_fermi_level_per_eV_per_atom_of_its_element": {"Pa 6d": 0.47, "Pa 5f": 1.35, "Ni 3d": 0.38, "Si 3p": 0.2}}, "structure": {"cell": {"a": 3.957, "b": 3.957, "c": 22.921}, "sites": [["Pa", "2a", 0, 0, 0], ["Pa", "4j", 0.5, 0, 0.3507], ["Ni", "4i", 0, 0, 0.2492], ["Ni", "4j", 0.5, 0, 0.098], ["Si", "4i", 0, 0, 0.4486], ["Si", "4j", 0.5, 0, 0.1974]], "relaxed_in": "r²SCAN", "starting_structure": "a calculated one from the Alexandria database"}, "ground_state": {"method": "r²SCAN", "program": "our DFT code", "energy_above_hull_meV_per_atom": 0, "magnetic_order": "none"}, "notes_on_the_results": {"notes": ["Within 1.5 eV of the Fermi level the density of states, per eV and atom and averaged over about 0.1 eV, is highest (4.56) at +1.00 eV. It stays above half of that from +0.63 to +1.38 eV. Within 1.5 eV of the Fermi level it is lowest (0.61) at −0.10 eV."]}, "run_times": {"this_property": ["Our DFT code, r²SCAN single point with density of states (11 atoms, 9×9×9 k-mesh, 17×17×17 k-mesh for the density of states): 93 s on 16 vCPUs (Intel Xeon)."]}}